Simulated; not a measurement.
{"formula": "AlSb", "space_group": "P6_3mc", "property": "point defect", "of": {"defect": "Mn on Al's site"}, "method": {"name": "r²SCAN+rVV10 supercell at one k-point, searched from several starting structures in PBEsol, corrected for its size, and set against HSE06's band edges", "program": "VASP 6.6.1, with our DFT code for the band edges and the permittivity, and pydefect 0.10.1 for the correction", "known_error": "Twenty-nine levels of Ti to Cu, nearly all in tetrahedral semiconductors, were 0.2 eV from measured ones on average, but both in gaps of over 3.5 eV were 0.8 too high; formation energies were 0.5 eV off for Schottky and Frenkel pairs, nearly all in halides, and a like calculation of neutral oxygen vacancies was 0.8 eV off."}, "notes": ["Charges from +4 to −4 were calculated, in a supercell of 48 atoms whose images lie 11.2 Å apart. There, at one mean-value k-point, away from Γ, VASP relaxed 50 defect structures with PBEsol, and then, with r²SCAN+rVV10, the best at each charge that the defect held. A relaxation stops, often at its first step in the second functional, once it is predicted to gain under 4 meV more in the first or 8 meV in the second, and that gain is counted. One that runs out of steps may have up to 50 meV left. The size correction (after Kumagai and Oba) uses a static permittivity of 11.1 to 11.7 by axis.", "The remaining notes are on the crystal's structure and ground state.", "The gap in r²SCAN+rVV10 is typically 20 to 30% too narrow, by our tests.", "With spin–orbit coupling a gap in r²SCAN+rVV10 is usually too narrow, so it needn't be nearer the real one than the gap without."], "caution": "Some of these results are doubtful; see the notes after them.", "structure": {"cell": {"a": 4.339, "c": 7.156}, "sites": [["Al", "2b", "1/3", "2/3", 0], ["Sb", "2b", "1/3", "2/3", 0.3736]], "relaxed_in": "r²SCAN+rVV10", "starting_structure": "a calculated one from the Materials Project"}, "values": {"host_band_gap_eV": 1.64, "stable_charges": [0, -1], "further_charges_may_be_stable": true, "transition_levels": [{"charges": "0/-1", "above_valence_band_eV": 0.09, "below_conduction_band_eV": 1.55}], "formation_energy_with_fermi_level_at_valence_band_top_eV": {"0": 1.25, "-1": 1.34, "-2": 3.55}, "formation_energy_with_fermi_level_in_mid_gap_eV": 0.52, "growth_for_these_energies": {"favours_the_defect": "most", "chemical_potentials_from_elements_at_0_K_eV": {"Mn": -0.34, "Al": -0.32}, "in_equilibrium_with": ["solid MnSb from the Materials Project"]}, "unpaired_electrons": {"0": 4, "-1": 5}}, "ground_state": {"method": "r²SCAN+rVV10", "program": "our DFT code", "energy_above_hull_meV_per_atom": 7, "magnetic_order": "none"}, "notes_on_the_results": {"notes": ["Aligned by the mean electrostatic potential, HSE06's valence-band top lies 0.20 eV below r²SCAN+rVV10's, and its conduction-band bottom 0.05 eV above r²SCAN+rVV10's, whose gap is 1.39 eV with the supercell's settings. These values leave out spin–orbit coupling, which narrows the ground state's gap by 0.22 eV. Unless it is said below, a deep level stays put while those edges move, so its depth changes by that edge's shift.", "At a charge of 0 the hole has a wide orbital made of the band's own states, so that hole's energy is counted from the valence-band top, and moves with it from r²SCAN to HSE06.", "At a charge of 0, with four unpaired electrons and 89% of the atoms' spin on one Mn, it has 4 Sb at 2.66 to 2.69 Å, where Al had 4 Sb at 2.67 Å. At a charge of −1, with five unpaired electrons and 96% of the atoms' spin on one Mn, it has 4 Sb at 2.69 Å, where Al had 4 Sb at 2.67 Å.", "Where Mn has a partly filled d or f shell, its levels are less sure, since r²SCAN misplaces such a shell. At a charge of +2 a state with four unpaired electrons lay lowest in PBEsol, but had some of its charge in a band. So the one that was kept, with two unpaired electrons, may be an excited state, and that charge more stable than it seems. At a charge of +1 the defect misses being stable only because an empty level with a wide orbital is taken to move with the valence-band top. If that level is really the defect's own, the defect may turn positive in the gap after all.", "With the Fermi level at the valence-band top, the formation energy is 5.85 eV at a charge of +4, 2.25 eV at +2 and 1.52 eV at +1. By these runs those charges are never stable, and in a larger cell the defect may not keep them.", "Elemental Mn is taken as antiferromagnetic, body-centred cubic δ-Mn. That came out below α-Mn, the real form at room temperature, in the collinear magnetic orders that we calculated. With the Fermi level less than 0.30 eV below the conduction-band bottom its energy is below zero, so it would form until it had pushed the Fermi level back.", "At a charge of −2, where it isn't stable, the last carriers may be the band's own, which only so small a cell holds near the defect. Only the nearest neighbours are listed, so longer bonds may be left out.", "The remaining notes are on the crystal's structure and ground state.", "The crystal lies 7 meV per atom above another structure of this formula, a measured one (COD 9008832) in space group F-43m."]}, "run_times": {"this_property": ["Our DFT code, r²SCAN single point, 2 runs (4 atoms): 5 s (108 k-points) and 6 s (486 k-points) on 4 vCPUs (AMD EPYC).", "Our DFT code, r²SCAN single point with band energies, 3 runs (4 atoms): from 5 s (108 k-points, bands at 23 k-points) to 9 s (196 k-points, bands at 4 k-points) on 4 vCPUs, summing to 22 s.", "Our DFT code, HSE06 single point with band energies (4 atoms, 144 k-points, bands at 1 k-point): 10 s on 16 vCPUs (AMD EPYC).", "Our DFT code, r²SCAN DFPT Γ-point phonons, permittivity and Born charges with their ground state (4 atoms, 245 k-points, 600-point k-mesh for the density and further k-points of its own for the field's response): 1.9 min on 4 vCPUs (Intel Xeon).", "pydefect, finite-size charge corrections, 52 runs: 2 to 4 s each on 4 vCPUs, summing to 1.9 min.", "Its runs, timed or not, include those on the perfect crystal, and any on an element, but not those behind its hull of competing phases."]}}